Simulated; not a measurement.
{"formula": "Ce2RuZn4", "space_group": "P4/nmm", "property": "a calculation that gave no result", "of": {"calculation": "small strains"}, "method": {"name": "small strains, for the crystal as relaxed in r²SCAN", "program": "The DFT code for the ground state"}, "notes": ["The remaining notes are on the crystal's structure and ground state.", "r²SCAN leaves the 4f electron of trivalent Ce at the Fermi level, which can make an insulator a metal. A partly filled 4f shell has several states in r²SCAN, and a calculation can end in one that is up to 0.1 eV per atom above the lowest.", "r²SCAN can give a metal moments that are too large, or that the real one lacks, and can choose the wrong order."], "caution": "The crystal's structure or ground state is in some doubt; see the notes after the results.", "structure": {"origin_choice": 2, "cell": {"a": 7.143, "c": 5.164}, "sites": [["Ce", "2a", 0.75, 0.25, 0], ["Ce", "2c", 0.25, 0.25, 0.2166], ["Ru", "2b", 0.75, 0.25, 0.5], ["Zn", "8j", 0.0665, 0.0665, 0.7047]], "relaxed_in": "r²SCAN", "starting_structure": "a calculated one from the Materials Project"}, "ground_state": {"method": "r²SCAN", "program": "dft", "energy_above_hull_meV_per_atom": 0, "magnetic_order": "antiferromagnetic", "kind_of_order_is_decided_in_this_method": false}, "notes_on_the_results": {"notes": ["A strained cell's electrons did not reach self-consistency.", "The remaining notes are on the crystal's structure and ground state.", "The magnetic order is undecided, since the states that were compared may fill their orbitals differently."]}, "run_times": {"this_calculation": ["r²SCAN relaxation in a fixed cell for the elastic constants, 4 runs (28 atoms, 175 k-points, spin-polarised): from 20 min (11 steps) to 39 min (14 steps) on 16 vCPUs (AMD EPYC), summing to 1.8 h.", "r²SCAN relaxation in a fixed cell for the elastic constants, with its SCF unconverged, 5 runs (28 atoms, 175 k-points, spin-polarised): from 8.8 min to 38 min (6 steps) on 16 vCPUs (AMD EPYC), summing to 1.9 h.", "Together these used 60 vCPU-hours."]}}